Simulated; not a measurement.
{"formula": "YGa4Al", "space_group": "Pmma", "property": "Bader charges", "method": {"name": "r²SCAN, with Bader's analysis of the density", "program": "our DFT code", "known_error": "In our tests on over 100 crystals, our DFT code's and VASP's mean charges of an element differed by 0.01 e in the median, and by about 0.3 e at most, in perchlorates, where our DFT code's match a calculation with all the electrons."}, "notes": ["Sites are numbered by element in the order of the structure's list, and are given only where an element's atoms differ by 0.05 e or more.", "A Bader charge is not an oxidation state: in a salt it's usually smaller, and in an alloy it also counts how the atoms share the space.", "Our own script averages the atoms' charges, and gives any maximum of the density on a bond between two like atoms of a non-metal or metalloid to those atoms.", "Electrons between the atoms, as in an electride, count as an atom's unless the density has a maximum there."], "structure": {"cell": {"a": 6.132, "b": 4.112, "c": 8.807}, "sites": [["Y", "2e", 0.25, 0, 0.1673], ["Ga", "2b", 0, 0.5, 0], ["Ga", "2e", 0.25, 0, 0.8246], ["Ga", "4j", 0.0123, 0.5, 0.6546], ["Al", "2e", 0.25, 0, 0.5178]], "relaxed_in": "r²SCAN", "starting_structure": "a calculated one from the Alexandria database"}, "values": {"mean_charges_e": {"Y": 1.48, "Ga": -0.51, "Al": 0.55}, "charges_of_unlike_sites_e": {"Ga1": -0.5, "Ga2": -0.46, "Ga3": -0.53}, "mean_basin_volumes_Å3": {"Y": 15.4, "Ga": 20.2, "Al": 15.0}}, "ground_state": {"method": "r²SCAN", "program": "our DFT code", "energy_above_hull_meV_per_atom": 100, "magnetic_order": "none"}, "run_times": {"this_property": ["Our DFT code, r²SCAN single point with Bader charges (12 atoms, 384 k-points): 35 s on 4 vCPUs (AMD EPYC)."]}}